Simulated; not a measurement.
{"formula": "CaLa2F8", "space_group": "C2/m", "property": "effective masses", "method": {"name": "r²SCAN without spin–orbit coupling or phonons, as the bare bands' conductivity masses, averaged over each edge's carriers at 300 K", "program": "The DFT code and BoltzTraP2 26.3.1"}, "notes": ["A carrier's mass is the harmonic mean over directions.", "The distance to the next band is the least at one k-point, among the states within 0.1 eV of the edge.", "Values are capped at 50 mₑ. A heavier mass is only rough, and the interpolation's noise can make it far too light.", "Coordinates of k are in the reciprocal axes of the conventional cell.", "The remaining notes are on the crystal's structure and ground state.", "The gap of a halide in r²SCAN is typically 25 to 35% too narrow, by our tests."], "caution": "Some of these results are doubtful; see the notes after them.", "values": {"electron_mass_mₑ": "over 50", "electron_masses_by_direction_mₑ": {"along b": "over 50", "at 7° from c": "over 50", "at 7° from the normal to the bc plane": "over 50"}, "electron_density_of_states_mass_mₑ": 46, "effective_density_of_conduction_states_at_300_K_per_cm3": 7.9e+21, "conduction_bottom_at": "near k = (0, 0.45, 0)", "distance_to_the_next_conduction_band_eV": 0.0, "hole_mass_mₑ": 5.2, "hole_masses_by_direction_mₑ": {"at 9° from the normal to the bc plane": 2.8, "along b": 7.2, "at 9° from c": 12}, "hole_density_of_states_mass_mₑ": 5.3, "effective_density_of_valence_states_at_300_K_per_cm3": 3.1e+20, "valence_top_at": "Γ", "distance_to_the_next_valence_band_eV": 0.08}, "structure": {"cell": {"a": 14.123, "b": 4.007, "c": 5.624, "beta": 111.75}, "sites": [["Ca", "2a", 0, 0, 0], ["La", "4i", 0.3327, 0, 0.3287], ["F", "4i", 0.0959, 0, 0.4321], ["F", "4i", 0.1662, 0, 0.9574], ["F", "4i", 0.2879, 0, 0.6953], ["F", "4i", 0.4791, 0, 0.2151]], "relaxed_in": "r²SCAN", "starting_structure": "a calculated one from the Alexandria database"}, "ground_state": {"method": "r²SCAN", "program": "dft", "energy_above_hull_meV_per_atom": 32, "magnetic_order": "none"}, "notes_on_the_results": {"notes": ["Electrons, whose edge lies at a point near k = (0, 0.45, 0): 51 mₑ along b, 92 at 7° from c and 240 at 7° from the normal to the bc plane, with a harmonic mean of 87. Their density-of-states mass, with all bands and valleys, is 46.3 mₑ. At the edge's own wavevector, the next band lies 0.03 eV higher. Among the states within 0.1 eV of the edge, that vertical distance falls to zero.", "HSE06 puts the conduction bottom at Γ, so the electrons' masses may differ from these.", "A check of the slopes at some points suggests that the interpolation makes the electrons about 8% too heavy."], "on_the_method": {"known_error": "We have no test on bands as narrow as its electrons' and holes', whose masses depend strongly on the functional, and whose real carriers often hop as small polarons."}}, "run_times": {"this_property": ["r²SCAN single point with band energies, 3 runs (11 atoms, 64 k-points): from 8 s (bands at 1 k-point) to 13 s (bands at 112 k-points) on 4 vCPUs (AMD EPYC), summing to 32 s.", "r²SCAN single point with band energies, 3 runs (11 atoms, 64 k-points): from 12 s (bands at 320 k-points) to 20 s (bands at 303 k-points) on 16 vCPUs (AMD EPYC), summing to 48 s.", "BoltzTraP2, band interpolation and Boltzmann transport (11 atoms, 19 bands, 434 irreducible k-points): 14 s on 4 vCPUs (AMD EPYC).", "Together these used 16 vCPU-minutes."]}}